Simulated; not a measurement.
{"formula": "Zr6NiAl2", "space_group": "P-62m", "property": "plasma frequency and Fermi velocity", "method": {"name": "r²SCAN", "program": "The DFT code and BoltzTraP2 26.3.1", "known_error": "In our tests on 28 metals, its plasma frequencies missed the measured ones by 13% in the median and were mostly too high, most of all in the magnets Fe and FeSn, at 1.7 and 2.6 times the measured."}, "notes": ["BoltzTraP2 interpolated the bands from 660 irreducible k-points. The sums over the Fermi surface are at 300 K, without spin–orbit coupling. The plasma frequency is Drude's, unscreened. All electrons are taken to have one mean free path λ, which isn't calculated. Correlations that make electrons heavier are left out."], "structure": {"cell": {"a": 7.92, "c": 3.363}, "sites": [["Zr", "3f", 0.4023, 0, 0], ["Zr", "3g", 0.7471, 0, 0.5], ["Ni", "1a", 0, 0, 0], ["Al", "2d", "1/3", "2/3", 0.5]], "relaxed_in": "r²SCAN", "starting_structure": "a calculated one from the Materials Project"}, "values": {"plasma_frequency_eV": 3.84, "rms_fermi_velocity_1e5_m_per_s": 3.19, "resistivity_times_mean_free_path_1e-16_ohm_m2": 11.7, "lowest_plasma_frequency_eV": 2.3, "highest_plasma_frequency_eV": 5.79, "resistivity_times_mean_free_path_along_best_axis_1e-16_ohm_m2": 5.77, "resistivity_times_mean_free_path_along_worst_axis_1e-16_ohm_m2": 24.2}, "ground_state": {"method": "r²SCAN", "program": "dft", "energy_above_hull_meV_per_atom": 6, "magnetic_order": "none"}, "notes_on_the_results": {"notes": ["The plasma frequency is 2.30 eV in the ab plane and 5.79 along c, with a root mean square of 3.84. On their own k-mesh, these sums have 1.12 states per eV and atom at the Fermi level.", "The resistivity times λ is 24.2 × 10⁻¹⁶ Ω m² in the ab plane and 5.77 along c, with a harmonic mean of 11.7."]}, "run_times": {"this_property": ["r²SCAN single point with band energies (9 atoms, 300 k-points, bands at 56 k-points): 21 s on 4 vCPUs (AMD EPYC).", "r²SCAN single point with band energies, 6 runs (9 atoms, 300 k-points): from 14 s (bands at 132 k-points) to 25 s (bands at 660 k-points) on 16 vCPUs (AMD EPYC), summing to 1.7 min.", "BoltzTraP2, band interpolation and Boltzmann transport, 4 runs (9 atoms): from 3 s (9 bands, 56 irreducible k-points) to 5 s (10 bands, 660 irreducible k-points) on 4 vCPUs (AMD EPYC), summing to 15 s.", "Together these used 30 vCPU-minutes."]}}